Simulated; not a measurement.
{"formula": "CuPdSbS3", "space_group": "P2_12_12_1", "property": "spin–orbit splittings at the band edges", "method": {"name": "r²SCAN with spin–orbit coupling", "program": "dft", "known_error": "In our tests on 11 semiconductors with no atom heavier than tellurium, r²SCAN's split-off energies were typically 5% under the measured ones (in Carrier and Wei, arXiv:cond-mat/0403409), while its gaps are usually too narrow, and its spin splittings have had only one test against measurement (Sakano et al., arXiv:1205.3005)."}, "notes": ["The bands, and so the gap, were made self-consistent with spin–orbit coupling, with no atom moved.", "Coordinates of k are in the reciprocal axes of the conventional cell.", "The remaining notes are on the crystal's structure and ground state.", "r²SCAN puts Cu's and Ag's filled d levels too high, so such a compound's gap is typically 0.6 to 1.1 eV too narrow, and can close."], "values": {"r²SCAN_gap_without_the_coupling_eV": 0.7, "r²SCAN_gap_with_the_coupling_eV": 0.67, "valence_top_at": "near k = (0.35, 0, 0)", "conduction_bottom_at": "near k = (0.31, 0, 0)", "valence_spin_splitting_meV": 28, "conduction_spin_splitting_meV": 21}, "structure": {"cell": {"a": 5.013, "b": 7.557, "c": 12.714}, "sites": [["Cu", "4a", 0.0266, 0.1184, 0.4361], ["Pd", "4a", 0.0059, 0.6303, 0.7508], ["Sb", "4a", 0.0417, 0.1241, 0.1278], ["S", "4a", 0.2203, 0.1284, 0.9134], ["S", "4a", 0.2284, 0.6295, 0.9161], ["S", "4a", 0.2491, 0.379, 0.7054]], "relaxed_in": "r²SCAN", "starting_structure": "a calculated one from the Open Quantum Materials Database"}, "ground_state": {"method": "r²SCAN", "program": "dft", "energy_above_hull_meV_per_atom": 0, "magnetic_order": "none"}, "notes_on_the_results": {"notes": ["Without the coupling, neither edge is a threefold level that lies clear of the other bands, so no split-off energy is given.", "Spins at the valence edge: the band's two branches lie 28 meV apart. The edge lies 0.183 Å⁻¹ from the zone-boundary point k = (0.5, 0, 0), where time reversal makes them meet, and 151 meV higher than the band there. That is more than the splitting, so the edge has been moved by something else, and no linear coefficient describes it. Close to that point the band's branches part by 2αk, with α of 1.26 eV Å along [1 0 0] and next to nothing across it, which doesn't count as the edge's.", "Spins at the conduction edge: the band's two branches lie 21 meV apart, with their spins along [1 0 0]. The edge is a valley away from the k-points at which time reversal makes them meet, so it has no linear coefficient."]}, "run_times": {"this_property": ["r²SCAN+SOC single point with band energies (24 atoms, 36 k-points, with a search for the band edges over many further k-points): 2.7 min on 16 vCPUs (AMD EPYC)."]}}